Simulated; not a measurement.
{"formula": "C12H5N5O2S6", "space_group": "P-1", "property": "band gap", "method": {"name": "HSE06, without phonons or spin–orbit coupling, but for the values that name the coupling", "program": "dft", "known_error": ""}, "notes": ["HSE06's band edges were sought on its k-mesh, at points where the ground state's bands lie at or near their edges, and where its own levels pointed to a narrower gap. So a place that symmetry doesn't fix is usually taken from those bands, and is only rough.", "Coordinates of k are in the reciprocal axes of the conventional cell."], "caution": "The crystal's structure or ground state is in some doubt; see the notes after the results.", "structure": {"cell": {"a": 7.006, "b": 8.814, "c": 13.396, "alpha": 75.82, "beta": 77.5, "gamma": 77.47}, "sites": [["C", "2i", 0.0908, 0.19, 0.2942], ["C", "2i", 0.1379, 0.0844, 0.3795], ["C", "2i", 0.1736, 0.9191, 0.2403], ["C", "2i", 0.205, 0.8002, 0.1861], ["C", "2i", 0.2414, 0.6414, 0.0436], ["C", "2i", 0.2909, 0.5323, 0.1272], ["C", "2i", 0.2733, 0.3418, 0.6853], ["C", "2i", 0.2925, 0.2315, 0.6186], ["C", "2i", 0.3007, 0.2824, 0.7922], ["C", "2i", 0.3363, 0.0646, 0.66], ["C", "2i", 0.3546, 0.1224, 0.8303], ["C", "2i", 0.3697, 1.0134, 0.766], ["H", "2i", 0.0436, 0.3167, 0.289], ["H", "2i", 0.1456, 0.113, 0.4524], ["H", "2i", 0.2395, 0.6153, 0.9689], ["H", "2i", 0.3382, 0.4064, 0.1285], ["H", "2i", 0.3779, 0.0807, 0.9103], ["O", "2i", 0.1871, 0.5268, 0.8367], ["O", "2i", 0.3174, 0.3319, 0.9501], ["N", "2i", 0.2401, 0.493, 0.6343], ["N", "2i", 0.2739, 0.3007, 0.5203], ["N", "2i", 0.2681, 0.3869, 0.8636], ["N", "2i", 0.3556, 0.9467, 0.6107], ["N", "2i", 0.4146, 0.8543, 0.7949], ["S", "2i", 0.098, 0.1185, 0.1837], ["S", "2i", 0.1689, 0.8361, 0.0569], ["S", "2i", 0.1921, 0.8853, 0.3722], ["S", "2i", 0.2381, 0.4903, 0.5143], ["S", "2i", 0.279, 0.6, 0.24], ["S", "2i", 0.4117, 0.7843, 0.6948]], "relaxed_in": "r²SCAN+rVV10", "starting_structure": "a measured one from the Crystallography Open Database"}, "values": {"band_gap_eV": 0.82, "gap_type": "indirect", "valence_top_at": "near k = (−0.19, 0.18, 0.24)", "conduction_bottom_at": "near k = (0.26, 0.5, 0.67)", "least_direct_gap_eV": 0.86, "least_direct_gap_at": "near k = (−0.17, 0.4, 0.27)", "band_gap_with_spin_orbit_eV": 0.82}, "ground_state": {"method": "r²SCAN+rVV10", "program": "dft", "energy_above_hull_meV_per_atom": 413, "band_gap_eV": 0.44, "magnetic_order": "none"}, "notes_on_the_results": {"notes": ["At their nearest, the two edges' k-points lie 0.26 Å⁻¹ apart.", "Spin–orbit coupling doesn't change the gap in r²SCAN on this structure, and so is taken not to change HSE06's.", "The remaining notes are on the crystal's structure and ground state.", "The crystal's relaxation moved far from the starting structure.", "Its volume ends 8% smaller and its cell's a ends 7% shorter than in the measured structure from which it began. The calculation leaves out thermal and zero-point expansion."]}, "run_times": {"this_property": ["HSE06 single point with band energies (60 atoms, 12 k-points, bands at 9 k-points): 64 s on 32 vCPUs (Intel Xeon).", "r²SCAN single point, 2 runs (60 atoms): 9 s (18 k-points) and 18 s (72 k-points) on 16 vCPUs (AMD EPYC).", "r²SCAN single point with band energies, 2 runs (60 atoms, 32 k-points): 22 s (bands at 61 k-points) and 41 s (bands at 116 k-points) on 16 vCPUs (AMD EPYC).", "r²SCAN+SOC single point with band energies (60 atoms, 24 k-points, with a search for the band edges over many further k-points): 28 s on 16 vCPUs (AMD EPYC).", "Together these used 66 vCPU-minutes.", "Of these, the runs added for a study of the band edges with spin–orbit coupling (methods run: r²SCAN, r²SCAN+SOC) used 31 vCPU-minutes.", "A calculation may also rest on runs that weren't added for it."]}}